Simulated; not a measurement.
{"material": "amorphous Ge₃₄Te₃₅Se₃₁", "nominal_atomic_percent": {"Ge": 34.0, "Se": 31.0, "Te": 35.0}, "how_its_cells_were_made": "A learned potential (a NEP) cooled 6 melts of about 100 atoms (starting temperature 1200 K) at 0.7 K/ps, under 0.3 GPa, and another, PET-MAD, annealed them. VASP, in r²SCAN+rVV10 without spin, then relaxed each glass's atoms and volume at 0 K. The melts were cooled under a load, which was chosen to bring six trial glasses near their measured densities. So fast a quench leaves more disorder than a real glass has, and the composition may really crystallise or unmix.", "cell": "Number 3 of 6. One cell's values scatter about the glass's.", "atoms_in_the_cell": {"Ge": 34, "Se": 31, "Te": 35}, "structure": {"method": "A learned potential's quench, last relaxed in r²SCAN+rVV10 by our DFT code.", "cubic_cell_side_angstrom": 14.628, "positions_angstrom": {"Ge": [[4.51, 13.16, 2.09], [12.62, 13.63, 7.69], [11.29, 1.57, 9.85], [10.66, 5.77, 4.56], [10.71, 13.71, 13.66], [8.57, 10.77, 12.85], [8.02, 8.04, 6.05], [11.5, 2.22, 12.27], [12.08, 6.68, 0.91], [13.34, 7.66, 4.21], [2.02, 8.46, 11.68], [5.08, 2.28, 8.82], [0.12, 11.14, 10.19], [1.74, 0.96, 1.54], [11.1, 12.36, 2.56], [0.27, 4.74, 0.22], [6.66, 8.22, 11.1], [3.96, 6.06, 13.52], [1.92, 0.76, 4.91], [5.3, 7.3, 4.79], [9.15, 6.83, 13.11], [3.55, 5.43, 2.12], [8.77, 2.8, 8.08], [5.65, 11.06, 4.49], [1.11, 6.71, 8.4], [13.52, 11.28, 5.13], [13.48, 4.14, 9.02], [13.58, 3.18, 3.85], [3.51, 13.13, 10.57], [9.68, 3.45, 4.36], [0.95, 7.64, 2.88], [6.58, 1.58, 4.13], [8.23, 13.72, 2.68], [2.06, 3.99, 6.95]], "Se": [[3.95, 12.91, 4.34], [10.04, 6.92, 6.55], [1.79, 6.21, 12.41], [7.39, 7.88, 3.77], [10.64, 3.85, 9.16], [14.44, 9.31, 11.67], [1.21, 5.04, 2.67], [8.87, 11.43, 2.4], [3.23, 1.97, 3.07], [1.35, 10.54, 8.17], [4.73, 5.08, 4.14], [1.81, 6.23, 6.14], [7.52, 8.67, 13.55], [8.08, 14.32, 4.91], [0.12, 12.58, 6.75], [11.04, 7.65, 2.94], [4.2, 3.03, 6.69], [8.27, 2.84, 2.6], [11.5, 2.1, 4.9], [0.23, 11.09, 3.21], [1.64, 4.5, 9.27], [12.96, 9.16, 6.05], [11.31, 7.7, 13.52], [7.95, 3.6, 6.02], [7.04, 3.46, 9.56], [2.72, 13.6, 0.62], [11.6, 12.7, 4.88], [6.27, 0.23, 1.76], [6.1, 7.07, 7.04], [12.91, 5.51, 5.31], [0.42, 2.53, 6.09]], "Te": [[14.4, 0.35, 3.13], [8.93, 6.7, 10.47], [12.89, 10.76, 1.48], [1.04, 2.19, 14.0], [9.01, 2.55, 13.2], [8.55, 10.5, 6.76], [2.89, 8.51, 9.14], [14.36, 7.89, 0.52], [5.96, 14.55, 8.09], [1.16, 13.07, 11.59], [3.35, 13.78, 8.03], [13.72, 0.85, 9.31], [10.64, 9.02, 10.04], [5.61, 11.02, 1.13], [4.84, 10.84, 10.7], [10.37, 0.15, 1.53], [3.96, 7.74, 0.93], [5.67, 5.79, 11.64], [3.62, 9.2, 4.46], [13.27, 6.92, 8.98], [9.59, 0.33, 8.23], [12.34, 4.12, 1.08], [8.89, 14.34, 11.94], [4.28, 3.86, 0.24], [11.08, 11.13, 13.6], [5.95, 11.24, 7.21], [3.45, 2.32, 10.89], [12.95, 4.33, 11.77], [4.87, 0.25, 11.96], [12.96, 0.43, 13.56], [8.58, 10.84, 10.22], [12.29, 11.76, 9.71], [7.06, 12.69, 13.77], [8.63, 5.0, 0.16], [3.67, 9.96, 13.09]]}}, "density": {"method": "The volume that VASP's r²SCAN+rVV10 gave after the learned potential's quench.", "known_error": "It was about 4% under the measured density in 32 chalcogenide glasses and films.", "g_per_cm3": 4.98}, "thermal_conductivity": {"method": "Calculated by the harmonic theory of Allen and Feldman, in r²SCAN+rVV10 without spin, by our plane-wave PAW DFT code. That relaxed the cell's atoms again at its volume, to 0.003 eV/Å, and found its force constants by perturbation theory, at 300 eV and Γ. They were interpolated to 4×4×4 wavevectors, with the long-ranged forces of the Born charges. A mode's diffusivity sums its couplings to the others by the heat flux, and we gave that sum's delta function a Gaussian's standard deviation of 0.34 meV, which is four spacings of the lower half of the modes. The modes have Bose–Einstein statistics, and the structure is frozen at every temperature. Anharmonicity, the long free paths of sound waves, any electrons' heat and a film's interfaces are left out.", "known_error": "It usually reads low, and it failed its check on changes. For about 35 chalcogenide glasses and films at room temperature, it gave a median of about 0.75 of the measured value, and 0.6 to 1.15 for eight in ten. Most bulk selenides read about 0.7, as did Ge₂Sb₂Te₅, the best-measured film, while one laboratory's films and two Te-rich glasses mostly read high. It followed the changes among bulk Ge–Ga–Se glasses, but among like tellurides it did worse than assuming none. Other temperatures are unchecked, and many such glasses soften or crystallise below 600 K.", "at_300_k_w_per_m_k": 0.143, "along_x_y_and_z_at_300_k_w_per_m_k": [0.146, 0.156, 0.127], "by_temperature_w_per_m_k": {"100 K": 0.132, "150 K": 0.139, "200 K": 0.141, "250 K": 0.143, "300 K": 0.143, "400 K": 0.144, "500 K": 0.145, "600 K": 0.145}}, "dielectric_response": {"method": "Perturbation theory in r²SCAN+rVV10 by our DFT code, on one shifted k-point, with the ions' part from the harmonic modes at Γ. One soft mode can dominate that part in a cell.", "known_error": "These weren't checked against measurements, and defect levels in a quenched cell's gap can inflate them. In 99 chalcogenide cells the electronic constant was a median 6% above that of a method in VASP, and the static one 9%. In this cell, the program warned that the k-points may be too few for this response.", "electronic_dielectric_constant": 11.3, "static_dielectric_constant": 21.1, "mean_born_charges_e": {"Ge": 2.34, "Se": -1.7, "Te": -0.77}}, "run_times": ["r²SCAN+rVV10 relaxation, perturbation theory with a field and Allen–Feldman sums in our DFT code (100 atoms): 1,036 s on 16 vCPUs (AMD EPYC)."]}